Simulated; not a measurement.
{"pair": "He–Ge", "atomic_numbers": [2, 32], "series": ["Short-range repulsion between He and another atom", "Short-range repulsion between Ge and another atom"], "about": "The energy of two neutral atoms as they're pushed together, over that of the separate atoms in the same method. It sets how an ion scatters and slows in plasma etching, sputtering and implantation. Each value is that of the lowest electronic state found with the nuclei at rest. A real collision can be too fast to stay in that state, and can eject electrons, and in a solid the neighbours change the last few eV.", "method": "All-electron calculations in PySCF, spin-unrestricted, with scalar relativity (spin-free X2C), Gaussian nuclei, density fitting and no spin–orbit coupling. The basis is Dyall's uncontracted all-electron triple-zeta one, to which we added even-tempered diffuse functions, and d and f functions in its gaps. It has no counterpoise correction. Of the functionals, r²SCAN is the main one, and only ωB97M-V has a term for dispersion.", "search": "At each distance r²SCAN searched the spins and the numbers of filled σ, π, δ and φ orbitals, in the like double-zeta basis, with real orbitals and the symmetry C2v. It moved one electron at a time, tried the neighbouring distances' configurations and orbitals, and tried opposite spins on the two atoms. The other methods ranked up to twelve of its configurations within 2 eV of its lowest, in that basis. Its own lowest few and each of theirs were then run in the triple-zeta basis, where each method gives its lowest. They all start from r²SCAN's orbitals, so they can miss a state that it puts higher or lacks, as where Hartree–Fock would part the two spins further, or slide into another of the same symmetry. No solution's stability was tested, so one may be a saddle point, and too high. For each free atom, up to eight within 2 eV were run in every method. A d-block atom was also run from every high-spin filling of its s and d orbitals, and of their hybrids. Under about 100 eV, Hartree–Fock then made a like search of its own for the pair, and gives the lower of its two results. MP2 and CCSD(T) weren't run on that search's states.", "correlated_methods": "CCSD(T) is unrestricted MP2 in the triple-zeta basis, plus the difference between CCSD(T) and MP2 in the double-zeta one, without its highest empty orbitals. For the pair it's the lowest over the configurations that are lowest in r²SCAN, ωB97M-V or MP2. A run with an amplitude over 0.6 has broken down, and isn't counted, for the pair or for an atom. CCSD(T) also needs the same Hartree–Fock determinant in both bases. So under 100 eV it isn't given where a jump in the difference between their MP2 correlation energies suggests otherwise, as at about 0.2% of points. MP2 and CCSD(T) correlate all 34 electrons.", "formulas": "ZBL, Kr–C and Molière aren't calculations of this pair. They're the general screened Coulomb formulas that simulators of sputtering and implantation use, with the last two on Firsov's screening length, as in SDTrimSP's manual (Mutzke et al., report IPP 2019-02).", "numerical_checks": "A sample of 89 pairs was searched again, about twice as widely. Atoms with open d shells are the hardest to search, and there is one such atom in 39 of those pairs, and two in 14. Of the sample's 1845 distances, the second search was over 0.05 eV lower at 5 (at worst by 0.08 eV, for Mg–La at 2.2 Å, or 4% of its energy of 2.11 eV), and the first at 4 (at worst by 0.12 eV, for Br–Zr at 2 Å, or 7.1% of its energy of -1.67 eV). At 24 test geometries of 12 pairs, a much finer grid, exact integrals on the same density, and dropping fewer nearly dependent functions each moved r²SCAN's repulsion by at most 0.004 eV, and at most 0.7%.", "lab_check": "This sort of pair hasn't been checked against measurements, which we have only for pairs of noble gases. Pairs of noble gases missed our check against 26 curves of 14 pairs, which were fitted to the scattering of fast beams between 1954 and 1974, and mostly come from one review (Leonas, Sov. Phys. Usp. 15, 266 (1973)). At the middles of those curves, from 0.4 to 78 eV, r²SCAN's closest approach is off by a mean 5.4% (the mark was 5%, the signed mean is +3.7% and the worst 13%), CCSD(T)'s by 5.4% and the ZBL formula's by 9.7%. In its changes between pairs, of a mean 0.61 Å, r²SCAN is off by 21% (the mark was a third), with the right sign in 219 of the 222 over 0.1 Å.", "free_atoms_in_r²SCAN": {"He": {"spin": 0, "highest_filled_level_eV": -16.54}, "Ge": {"spin": 2, "highest_filled_level_eV": -4.69}}, "energies_eV": [{"distance_Å": 0.07, "r²SCAN": 7812.2, "LDA": 7812.0, "PBE0": 7812.1, "ωB97M-V": 7812.7, "Hartree–Fock": 7812.4, "MP2": 7812.1, "CCSD(T)": 7811.9, "ZBL": 7979.2, "Kr–C": 8086.2, "Molière": 7695.4}, {"distance_Å": 0.1, "r²SCAN": 4582.8, "LDA": 4581.9, "PBE0": 4582.5, "ωB97M-V": 4583.1, "Hartree–Fock": 4582.9, "MP2": 4582.7, "CCSD(T)": 4582.5, "ZBL": 4693.8, "Kr–C": 4744.4, "Molière": 4528.8}, {"distance_Å": 0.125, "r²SCAN": 3201.5, "LDA": 3200.3, "PBE0": 3201.2, "ωB97M-V": 3201.8, "Hartree–Fock": 3201.7, "MP2": 3201.6, "CCSD(T)": 3201.3, "ZBL": 3284.0, "Kr–C": 3314.4, "Molière": 3170.1}, {"distance_Å": 0.15, "r²SCAN": 2336.2, "LDA": 2335.1, "PBE0": 2336.0, "ωB97M-V": 2336.5, "Hartree–Fock": 2336.2, "MP2": 2336.3, "CCSD(T)": 2336.0, "ZBL": 2410.9, "Kr–C": 2433.2, "Molière": 2330.5}, {"distance_Å": 0.2, "r²SCAN": 1340.2, "LDA": 1339.5, "PBE0": 1340.0, "ωB97M-V": 1340.4, "Hartree–Fock": 1339.8, "MP2": 1340.2, "CCSD(T)": 1339.8, "ZBL": 1425.9, "Kr–C": 1445.9, "Molière": 1390.1}, {"distance_Å": 0.25, "r²SCAN": 823.9, "LDA": 823.6, "PBE0": 823.9, "ωB97M-V": 824.1, "Hartree–Fock": 823.3, "MP2": 823.8, "CCSD(T)": 823.5, "ZBL": 913.8, "Kr–C": 935.5, "Molière": 907.0}, {"distance_Å": 0.3, "r²SCAN": 537.4, "LDA": 537.0, "PBE0": 537.4, "ωB97M-V": 537.6, "Hartree–Fock": 536.9, "MP2": 537.3, "CCSD(T)": 537.0, "ZBL": 617.5, "Kr–C": 639.7, "Molière": 629.4}, {"distance_Å": 0.35, "r²SCAN": 369.5, "LDA": 368.9, "PBE0": 369.5, "ωB97M-V": 369.8, "Hartree–Fock": 369.4, "MP2": 369.6, "CCSD(T)": 369.3, "ZBL": 433.7, "Kr–C": 454.7, "Molière": 456.9}, {"distance_Å": 0.4, "r²SCAN": 265.8, "LDA": 264.9, "PBE0": 265.8, "ωB97M-V": 266.1, "Hartree–Fock": 266.1, "MP2": 265.9, "CCSD(T)": 265.7, "ZBL": 314.0, "Kr–C": 332.7, "Molière": 342.9}, {"distance_Å": 0.45, "r²SCAN": 197.8, "LDA": 196.7, "PBE0": 197.9, "ωB97M-V": 198.2, "Hartree–Fock": 198.7, "MP2": 198.0, "CCSD(T)": 198.0, "ZBL": 232.8, "Kr–C": 248.9, "Molière": 264.1}, {"distance_Å": 0.5, "r²SCAN": 150.5, "LDA": 149.4, "PBE0": 150.7, "ωB97M-V": 151.1, "Hartree–Fock": 151.9, "MP2": 150.8, "CCSD(T)": 150.9, "ZBL": 176.2, "Kr–C": 189.7, "Molière": 207.4}, {"distance_Å": 0.6, "r²SCAN": 89.78, "LDA": 88.64, "PBE0": 90.08, "ωB97M-V": 90.34, "Hartree–Fock": 91.55, "MP2": 90.09, "CCSD(T)": 90.34, "ZBL": 105.9, "Kr–C": 115.1, "Molière": 133.5}, {"distance_Å": 0.7, "r²SCAN": 54.11, "LDA": 53.16, "PBE0": 54.39, "ωB97M-V": 54.58, "Hartree–Fock": 55.57, "MP2": 54.35, "CCSD(T)": 54.57, "ZBL": 66.89, "Kr–C": 73.18, "Molière": 89.36}, {"distance_Å": 0.8, "r²SCAN": 32.82, "LDA": 32.04, "PBE0": 33.05, "ωB97M-V": 33.21, "Hartree–Fock": 33.89, "MP2": 33.0, "CCSD(T)": 33.16, "ZBL": 43.89, "Kr–C": 48.21, "Molière": 61.41}, {"distance_Å": 0.9, "r²SCAN": 20.1, "LDA": 19.45, "PBE0": 20.3, "ωB97M-V": 20.43, "Hartree–Fock": 20.9, "MP2": 20.27, "CCSD(T)": 20.38, "ZBL": 29.66, "Kr–C": 32.69, "Molière": 43.0}, {"distance_Å": 1.0, "r²SCAN": 12.49, "LDA": 11.91, "PBE0": 12.64, "ωB97M-V": 12.77, "Hartree–Fock": 13.1, "MP2": 12.66, "CCSD(T)": 12.72, "ZBL": 20.51, "Kr–C": 22.7, "Molière": 30.53}, {"distance_Å": 1.1, "r²SCAN": 7.88, "LDA": 7.363, "PBE0": 8.007, "ωB97M-V": 8.123, "Hartree–Fock": 8.386, "MP2": 8.061, "CCSD(T)": 8.093, "ZBL": 14.46, "Kr–C": 16.06, "Molière": 21.9}, {"distance_Å": 1.2, "r²SCAN": 5.06, "LDA": 4.585, "PBE0": 5.161, "ωB97M-V": 5.27, "Hartree–Fock": 5.501, "MP2": 5.253, "CCSD(T)": 5.262, "ZBL": 10.36, "Kr–C": 11.54, "Molière": 15.85}, {"distance_Å": 1.3, "r²SCAN": 3.306, "LDA": 2.865, "PBE0": 3.385, "ωB97M-V": 3.485, "Hartree–Fock": 3.705, "MP2": 3.505, "CCSD(T)": 3.499, "ZBL": 7.524, "Kr–C": 8.396, "Molière": 11.56}, {"distance_Å": 1.4, "r²SCAN": 2.195, "LDA": 1.784, "PBE0": 2.254, "ωB97M-V": 2.342, "Hartree–Fock": 2.562, "MP2": 2.39, "CCSD(T)": 2.376, "ZBL": 5.533, "Kr–C": 6.174, "Molière": 8.476}, {"distance_Å": 1.5, "r²SCAN": 1.476, "LDA": 1.094, "PBE0": 1.517, "ωB97M-V": 1.594, "Hartree–Fock": 1.813, "MP2": 1.658, "CCSD(T)": 1.642, "ZBL": 4.115, "Kr–C": 4.579, "Molière": 6.248}, {"distance_Å": 1.6, "r²SCAN": 1.003, "LDA": 0.65, "PBE0": 1.028, "ωB97M-V": 1.092, "Hartree–Fock": 1.306, "MP2": 1.163, "CCSD(T)": 1.148, "ZBL": 3.092, "Kr–C": 3.42, "Molière": 4.627}, {"distance_Å": 1.8, "r²SCAN": 0.47, "LDA": 0.177, "PBE0": 0.47, "ωB97M-V": 0.511, "Hartree–Fock": 0.699, "MP2": 0.575, "CCSD(T)": 0.568, "ZBL": 1.796, "Kr–C": 1.941, "Molière": 2.566}, {"distance_Å": 2.0, "r²SCAN": 0.219, "LDA": -0.013, "PBE0": 0.206, "ωB97M-V": 0.228, "Hartree–Fock": 0.377, "MP2": 0.275, "CCSD(T)": 0.274, "ZBL": 1.079, "Kr–C": 1.121, "Molière": 1.441}, {"distance_Å": 2.2, "r²SCAN": 0.099, "LDA": -0.077, "PBE0": 0.081, "ωB97M-V": 0.091, "Hartree–Fock": 0.201, "MP2": 0.121, "CCSD(T)": 0.123, "ZBL": 0.667, "Kr–C": 0.656, "Molière": 0.817}, {"distance_Å": 2.4, "r²SCAN": 0.043, "LDA": -0.086, "PBE0": 0.024, "ωB97M-V": 0.027, "Hartree–Fock": 0.104, "MP2": 0.045, "CCSD(T)": 0.048, "ZBL": 0.424, "Kr–C": 0.387, "Molière": 0.467}], "closest_approach": {"about": "The turning point of a head-on collision with that energy in the centre-of-mass frame, by interpolating each method's energies.", "values": [{"energy_eV": 1, "distance_Å": {"r²SCAN": 1.601, "LDA": 1.518, "PBE0": 1.607, "ωB97M-V": 1.623, "Hartree–Fock": 1.684, "MP2": 1.643, "CCSD(T)": 1.639, "ZBL": 2.031, "Kr–C": 2.042, "Molière": 2.128}, "formulas'_errors_in_%_of_r²SCAN's_distance": {"ZBL": 26.9, "Kr–C": 27.6, "Molière": 33.0}, "of_the_methods_but_Hartree–Fock": {"spread_in_%_of_r²SCAN's_distance": 7.8, "against_ZBL": "all stop the atoms closer together"}}, {"energy_eV": 3, "distance_Å": {"r²SCAN": 1.323, "LDA": 1.29, "PBE0": 1.329, "ωB97M-V": 1.337, "Hartree–Fock": 1.356, "MP2": 1.34, "CCSD(T)": 1.339, "ZBL": 1.611, "Kr–C": 1.646, "Molière": 1.747}, "formulas'_errors_in_%_of_r²SCAN's_distance": {"ZBL": 21.7, "Kr–C": 24.3, "Molière": 32.0}, "of_the_methods_but_Hartree–Fock": {"spread_in_%_of_r²SCAN's_distance": 3.8, "against_ZBL": "all stop the atoms closer together"}}, {"energy_eV": 10, "distance_Å": {"r²SCAN": 1.048, "LDA": 1.036, "PBE0": 1.051, "ωB97M-V": 1.054, "Hartree–Fock": 1.06, "MP2": 1.052, "CCSD(T)": 1.053, "ZBL": 1.211, "Kr–C": 1.245, "Molière": 1.346}, "formulas'_errors_in_%_of_r²SCAN's_distance": {"ZBL": 15.6, "Kr–C": 18.8, "Molière": 28.5}, "of_the_methods_but_Hartree–Fock": {"spread_in_%_of_r²SCAN's_distance": 1.7, "against_ZBL": "all stop the atoms closer together"}}, {"energy_eV": 30, "distance_Å": {"r²SCAN": 0.818, "LDA": 0.813, "PBE0": 0.82, "ωB97M-V": 0.821, "Hartree–Fock": 0.825, "MP2": 0.819, "CCSD(T)": 0.82, "ZBL": 0.897, "Kr–C": 0.923, "Molière": 1.005}, "formulas'_errors_in_%_of_r²SCAN's_distance": {"ZBL": 9.6, "Kr–C": 12.8, "Molière": 22.9}, "of_the_methods_but_Hartree–Fock": {"spread_in_%_of_r²SCAN's_distance": 0.9, "against_ZBL": "all stop the atoms closer together"}}, {"energy_eV": 100, "distance_Å": {"r²SCAN": 0.579, "LDA": 0.577, "PBE0": 0.579, "ωB97M-V": 0.58, "Hartree–Fock": 0.582, "MP2": 0.579, "CCSD(T)": 0.58, "ZBL": 0.612, "Kr–C": 0.63, "Molière": 0.671}, "formulas'_errors_in_%_of_r²SCAN's_distance": {"ZBL": 5.7, "Kr–C": 8.9, "Molière": 16.0}, "of_the_methods_but_Hartree–Fock": {"spread_in_%_of_r²SCAN's_distance": 0.6, "against_ZBL": "all stop the atoms closer together"}}, {"energy_eV": 300, "distance_Å": {"r²SCAN": 0.3809, "LDA": 0.3805, "PBE0": 0.3809, "ωB97M-V": 0.3811, "Hartree–Fock": 0.381, "MP2": 0.381, "CCSD(T)": 0.3809, "ZBL": 0.4074, "Kr–C": 0.4174, "Molière": 0.4251}, "formulas'_errors_in_%_of_r²SCAN's_distance": {"ZBL": 6.9, "Kr–C": 9.6, "Molière": 11.6}, "of_the_methods_but_Hartree–Fock": {"spread_in_%_of_r²SCAN's_distance": 0.1, "against_ZBL": "all stop the atoms closer together"}}, {"energy_eV": 1000, "distance_Å": {"r²SCAN": 0.2293, "LDA": 0.2293, "PBE0": 0.2293, "ωB97M-V": 0.2293, "Hartree–Fock": 0.2292, "MP2": 0.2293, "CCSD(T)": 0.2293, "ZBL": 0.2393, "Kr–C": 0.2418, "Molière": 0.2378}, "formulas'_errors_in_%_of_r²SCAN's_distance": {"ZBL": 4.4, "Kr–C": 5.5, "Molière": 3.7}, "of_the_methods_but_Hartree–Fock": {"spread_in_%_of_r²SCAN's_distance": 0.0, "against_ZBL": "all stop the atoms closer together"}}, {"energy_eV": 3000, "distance_Å": {"r²SCAN": 0.1299, "LDA": 0.1299, "PBE0": 0.1299, "ωB97M-V": 0.13, "Hartree–Fock": 0.1299, "MP2": 0.1299, "CCSD(T)": 0.1299, "ZBL": 0.132, "Kr–C": 0.1327, "Molière": 0.1292}, "formulas'_errors_in_%_of_r²SCAN's_distance": {"ZBL": 1.6, "Kr–C": 2.1, "Molière": -0.5}, "of_the_methods_but_Hartree–Fock": {"spread_in_%_of_r²SCAN's_distance": 0.0, "against_ZBL": "all stop the atoms closer together"}}]}, "momentum_transfer_cross_section": {"about": "The classical scattering integral of 1 − cos θ over the impact area, at that energy in the centre-of-mass frame, by our own quadrature. A calculated curve counts only where it's positive, so the pair's attraction is left out. The nuclear stopping is the energy that the moving atom loses to one at rest, integrated over the impact area, and so is that area times half its loss in a head-on collision. It's for the elements' mean masses, and leaves out electronic stopping.", "values": [{"energy_eV": 100, "area_Å²": {"r²SCAN": 1.34, "LDA": 1.33, "PBE0": 1.34, "ωB97M-V": 1.35, "Hartree–Fock": 1.36, "MP2": 1.34, "CCSD(T)": 1.34, "ZBL": 1.52, "Kr–C": 1.62, "Molière": 1.89}, "formulas'_errors_in_%_of_r²SCAN's_area": {"ZBL": 13.8, "Kr–C": 20.7, "Molière": 40.8}, "nuclear_stopping": {"He on Ge": {"energy_in_the_laboratory_eV": 106, "eV_Å²": {"r²SCAN": 14.0, "ZBL": 15.9}}, "Ge on He": {"energy_in_the_laboratory_eV": 1915, "eV_Å²": {"r²SCAN": 254.0, "ZBL": 289.0}}}}, {"energy_eV": 300, "area_Å²": {"r²SCAN": 0.634, "LDA": 0.632, "PBE0": 0.635, "ωB97M-V": 0.635, "Hartree–Fock": 0.637, "MP2": 0.635, "CCSD(T)": 0.635, "ZBL": 0.713, "Kr–C": 0.754, "Molière": 0.82}, "formulas'_errors_in_%_of_r²SCAN's_area": {"ZBL": 12.4, "Kr–C": 18.8, "Molière": 29.4}, "nuclear_stopping": {"He on Ge": {"energy_in_the_laboratory_eV": 317, "eV_Å²": {"r²SCAN": 19.9, "ZBL": 22.3}}, "Ge on He": {"energy_in_the_laboratory_eV": 5744, "eV_Å²": {"r²SCAN": 361.0, "ZBL": 405.0}}}}, {"energy_eV": 1000, "area_Å²": {"r²SCAN": 0.24, "LDA": 0.24, "PBE0": 0.24, "ωB97M-V": 0.24, "Hartree–Fock": 0.24, "MP2": 0.24, "CCSD(T)": 0.24, "ZBL": 0.269, "Kr–C": 0.278, "Molière": 0.278}, "formulas'_errors_in_%_of_r²SCAN's_area": {"ZBL": 11.9, "Kr–C": 16.0, "Molière": 15.8}, "nuclear_stopping": {"He on Ge": {"energy_in_the_laboratory_eV": 1055, "eV_Å²": {"r²SCAN": 25.1, "ZBL": 28.1}}, "Ge on He": {"energy_in_the_laboratory_eV": 19146, "eV_Å²": {"r²SCAN": 455.0, "ZBL": 509.0}}}}, {"energy_eV": 3000, "area_Å²": {"r²SCAN": 0.0871, "LDA": 0.0871, "PBE0": 0.0871, "ωB97M-V": 0.0872, "Hartree–Fock": 0.0871, "MP2": 0.0871, "CCSD(T)": 0.0871, "ZBL": 0.0924, "Kr–C": 0.094, "Molière": 0.0904}, "formulas'_errors_in_%_of_r²SCAN's_area": {"ZBL": 6.1, "Kr–C": 7.8, "Molière": 3.7}, "nuclear_stopping": {"He on Ge": {"energy_in_the_laboratory_eV": 3165, "eV_Å²": {"r²SCAN": 27.3, "ZBL": 29.0}}, "Ge on He": {"energy_in_the_laboratory_eV": 57437, "eV_Å²": {"r²SCAN": 496.0, "ZBL": 526.0}}}}]}, "electronic_states": {"about": "In r²SCAN. The screening is the energy as a share of the bare nuclei's repulsion. The spin is the excess of electrons with one spin over those with the other, or 2S. Where S² is well over S(S + 1), the determinant mixes several spin states, and its spin needn't be the true ground state's. Other methods' spins are given where their lowest configuration's differs. A dipole is positive if the second atom's end is. The next configuration's energy is over the lowest's, and is given only where one that was run lies within 1 eV. It has to differ in its numbers of σ, π, δ or φ electrons, or of doubly filled orbitals.", "values": [{"distance_Å": 0.07, "screening": 0.593, "electrons": "16 σ, 14 π, 4 δ", "spin": 2, "S²": 2.01, "highest_filled_level_eV": -6.36, "dipole_D": -0.74, "next_configuration_eV": 0.67, "starts_tried": 9}, {"distance_Å": 0.1, "screening": 0.497, "electrons": "16 σ, 14 π, 4 δ", "spin": 2, "S²": 2.01, "highest_filled_level_eV": -6.29, "dipole_D": -0.64, "next_configuration_eV": 0.64, "starts_tried": 10}, {"distance_Å": 0.125, "screening": 0.434, "electrons": "16 σ, 14 π, 4 δ", "spin": 2, "S²": 2.01, "highest_filled_level_eV": -6.33, "dipole_D": -0.56, "next_configuration_eV": 0.77, "starts_tried": 10}, {"distance_Å": 0.15, "screening": 0.38, "electrons": "16 σ, 14 π, 4 δ", "spin": 2, "S²": 2.01, "highest_filled_level_eV": -6.42, "dipole_D": -0.56, "next_configuration_eV": 0.97, "starts_tried": 10}, {"distance_Å": 0.2, "screening": 0.291, "electrons": "16 σ, 14 π, 4 δ", "spin": 2, "S²": 2.01, "highest_filled_level_eV": -6.57, "dipole_D": -0.68, "starts_tried": 10}, {"distance_Å": 0.25, "screening": 0.223, "electrons": "16 σ, 14 π, 4 δ", "spin": 2, "S²": 2.01, "highest_filled_level_eV": -6.63, "dipole_D": -0.84, "starts_tried": 10}, {"distance_Å": 0.3, "screening": 0.175, "electrons": "16 σ, 14 π, 4 δ", "spin": 2, "S²": 2.01, "highest_filled_level_eV": -6.63, "dipole_D": -1.0, "starts_tried": 10}, {"distance_Å": 0.35, "screening": 0.14, "electrons": "16 σ, 14 π, 4 δ", "spin": 2, "S²": 2.01, "highest_filled_level_eV": -6.63, "dipole_D": -1.16, "starts_tried": 10}, {"distance_Å": 0.4, "screening": 0.115, "electrons": "16 σ, 14 π, 4 δ", "spin": 2, "S²": 2.01, "highest_filled_level_eV": -6.65, "dipole_D": -1.36, "starts_tried": 10}, {"distance_Å": 0.45, "screening": 0.0966, "electrons": "16 σ, 14 π, 4 δ", "spin": 2, "S²": 2.01, "highest_filled_level_eV": -6.7, "dipole_D": -1.6, "starts_tried": 10}, {"distance_Å": 0.5, "screening": 0.0817, "electrons": "16 σ, 14 π, 4 δ", "spin": 2, "S²": 2.01, "highest_filled_level_eV": -6.61, "dipole_D": -1.86, "starts_tried": 10}, {"distance_Å": 0.6, "screening": 0.0585, "electrons": "16 σ, 14 π, 4 δ", "spin": 2, "S²": 2.01, "highest_filled_level_eV": -6.18, "dipole_D": -2.24, "starts_tried": 10}, {"distance_Å": 0.7, "screening": 0.0411, "electrons": "16 σ, 14 π, 4 δ", "spin": 2, "S²": 2.01, "highest_filled_level_eV": -5.84, "dipole_D": -2.35, "starts_tried": 8}, {"distance_Å": 0.8, "screening": 0.0285, "electrons": "16 σ, 14 π, 4 δ", "spin": 2, "S²": 2.01, "highest_filled_level_eV": -5.6, "dipole_D": -2.31, "starts_tried": 8}, {"distance_Å": 0.9, "screening": 0.0196, "electrons": "16 σ, 14 π, 4 δ", "spin": 2, "S²": 2.01, "highest_filled_level_eV": -5.42, "dipole_D": -2.22, "starts_tried": 8}, {"distance_Å": 1.0, "screening": 0.0135, "electrons": "16 σ, 14 π, 4 δ", "spin": 2, "S²": 2.01, "highest_filled_level_eV": -5.26, "dipole_D": -2.1, "starts_tried": 8}, {"distance_Å": 1.1, "screening": 0.00941, "electrons": "16 σ, 14 π, 4 δ", "spin": 2, "S²": 2.01, "highest_filled_level_eV": -5.11, "dipole_D": -1.96, "starts_tried": 8}, {"distance_Å": 1.2, "screening": 0.00659, "electrons": "16 σ, 14 π, 4 δ", "spin": 2, "S²": 2.01, "highest_filled_level_eV": -4.98, "dipole_D": -1.8, "starts_tried": 8}, {"distance_Å": 1.3, "screening": 0.00466, "electrons": "16 σ, 14 π, 4 δ", "spin": 2, "S²": 2.01, "highest_filled_level_eV": -4.88, "dipole_D": -1.63, "starts_tried": 8}, {"distance_Å": 1.4, "screening": 0.00333, "electrons": "16 σ, 14 π, 4 δ", "spin": 2, "S²": 2.01, "highest_filled_level_eV": -4.79, "dipole_D": -1.45, "starts_tried": 8}, {"distance_Å": 1.5, "screening": 0.0024, "electrons": "16 σ, 14 π, 4 δ", "spin": 2, "S²": 2.01, "highest_filled_level_eV": -4.73, "dipole_D": -1.28, "starts_tried": 10}, {"distance_Å": 1.6, "screening": 0.00174, "electrons": "16 σ, 14 π, 4 δ", "spin": 2, "S²": 2.01, "highest_filled_level_eV": -4.68, "dipole_D": -1.11, "starts_tried": 10}, {"distance_Å": 1.8, "screening": 0.000917, "electrons": "16 σ, 14 π, 4 δ", "spin": 2, "S²": 2.01, "highest_filled_level_eV": -4.64, "dipole_D": -0.81, "starts_tried": 10}, {"distance_Å": 2.0, "screening": 0.000475, "electrons": "16 σ, 14 π, 4 δ", "spin": 2, "S²": 2.01, "highest_filled_level_eV": -4.63, "dipole_D": -0.56, "starts_tried": 10}, {"distance_Å": 2.2, "screening": 0.000236, "electrons": "16 σ, 14 π, 4 δ", "spin": 2, "S²": 2.01, "highest_filled_level_eV": -4.64, "dipole_D": -0.38, "next_configuration_eV": 0.67, "starts_tried": 10}, {"distance_Å": 2.4, "screening": 0.000112, "electrons": "16 σ, 14 π, 4 δ", "spin": 2, "S²": 2.0, "highest_filled_level_eV": -4.66, "dipole_D": -0.25, "next_configuration_eV": 0.42, "starts_tried": 10}]}, "convergence_with_the_basis": [{"distance_Å": 0.125, "r²SCAN_eV": {"double_zeta": 3206.0, "triple_zeta": 3201.5, "quadruple_zeta": 3200.9}, "triple_over_quadruple_in_%": 0.0}, {"distance_Å": 0.4, "r²SCAN_eV": {"double_zeta": 267.7, "triple_zeta": 265.8, "quadruple_zeta": 265.3}, "triple_over_quadruple_in_%": 0.2}, {"distance_Å": 0.8, "r²SCAN_eV": {"double_zeta": 33.08, "triple_zeta": 32.82, "quadruple_zeta": 32.78}, "triple_over_quadruple_in_%": 0.1}, {"distance_Å": 1.3, "r²SCAN_eV": {"double_zeta": 3.345, "triple_zeta": 3.306, "quadruple_zeta": 3.301}, "triple_over_quadruple_in_%": 0.2}], "against_VASP": {"about": "How close VASP's PAW files can come. These are other runs than those above: r²SCAN without spin and with Fermi smearing of 0.3 eV, for the pair and its atoms, so that both codes treat spin and occupations alike. The values are free energies. VASP had its PBE-made files, a cubic box of 11 Å and the stated cutoff. Its error is against PySCF with all electrons, and includes those of its frozen cores, its overlapping spheres, its cutoff and its box, and that of PySCF's basis. The box's reached 3.5% in tests with Cs, at 3 eV. VASP's error is given as a percentage only where the all-electron repulsion is over 3 eV. A null is a run that didn't converge or finish, as VASP's may not where its spheres overlap far.", "values": [{"distance_Å": 0.45, "all_electrons_eV": 198.3, "VASP_eV": {"He and Ge at 400 eV": 124.7, "He and Ge_d at 400 eV": 246.7, "He_GW and Ge_sv_GW at 900 eV": 364.4}, "error_in_%": {"He and Ge at 400 eV": -37.1, "He and Ge_d at 400 eV": 24.4, "He_GW and Ge_sv_GW at 900 eV": 83.7}}, {"distance_Å": 0.5, "all_electrons_eV": 151.0, "VASP_eV": {"He and Ge at 400 eV": 99.26, "He and Ge_d at 400 eV": 185.7, "He_GW and Ge_sv_GW at 900 eV": 264.9}, "error_in_%": {"He and Ge at 400 eV": -34.3, "He and Ge_d at 400 eV": 22.9, "He_GW and Ge_sv_GW at 900 eV": 75.4}}, {"distance_Å": 0.6, "all_electrons_eV": 90.26, "VASP_eV": {"He and Ge at 400 eV": 63.5, "He and Ge_d at 400 eV": 104.6, "He_GW and Ge_sv_GW at 900 eV": 140.2}, "error_in_%": {"He and Ge at 400 eV": -29.7, "He and Ge_d at 400 eV": 15.9, "He_GW and Ge_sv_GW at 900 eV": 55.3}}, {"distance_Å": 0.7, "all_electrons_eV": 54.55, "VASP_eV": {"He and Ge at 400 eV": 41.27, "He and Ge_d at 400 eV": 57.76, "He_GW and Ge_sv_GW at 900 eV": 75.19}, "error_in_%": {"He and Ge at 400 eV": -24.3, "He and Ge_d at 400 eV": 5.9, "He_GW and Ge_sv_GW at 900 eV": 37.8}}, {"distance_Å": 0.8, "all_electrons_eV": 33.21, "VASP_eV": {"He and Ge at 400 eV": 27.28, "He and Ge_d at 400 eV": 31.78, "He_GW and Ge_sv_GW at 900 eV": 41.34}, "error_in_%": {"He and Ge at 400 eV": -17.9, "He and Ge_d at 400 eV": -4.3, "He_GW and Ge_sv_GW at 900 eV": 24.5}}, {"distance_Å": 0.9, "all_electrons_eV": 20.47, "VASP_eV": {"He and Ge at 400 eV": 18.29, "He and Ge_d at 400 eV": 18.22, "He_GW and Ge_sv_GW at 900 eV": 23.42}, "error_in_%": {"He and Ge at 400 eV": -10.7, "He and Ge_d at 400 eV": -11.0, "He_GW and Ge_sv_GW at 900 eV": 14.4}}, {"distance_Å": 1.0, "all_electrons_eV": 12.83, "VASP_eV": {"He and Ge at 400 eV": 12.39, "He and Ge_d at 400 eV": 11.34, "He_GW and Ge_sv_GW at 900 eV": 13.75}, "error_in_%": {"He and Ge at 400 eV": -3.5, "He and Ge_d at 400 eV": -11.6, "He_GW and Ge_sv_GW at 900 eV": 7.2}}, {"distance_Å": 1.1, "all_electrons_eV": 8.208, "VASP_eV": {"He and Ge at 400 eV": 8.44, "He and Ge_d at 400 eV": 7.608, "He_GW and Ge_sv_GW at 900 eV": 8.463}, "error_in_%": {"He and Ge at 400 eV": 2.8, "He and Ge_d at 400 eV": -7.3, "He_GW and Ge_sv_GW at 900 eV": 3.1}}, {"distance_Å": 1.2, "all_electrons_eV": 5.372, "VASP_eV": {"He and Ge at 400 eV": 5.736, "He and Ge_d at 400 eV": 5.263, "He_GW and Ge_sv_GW at 900 eV": 5.466}, "error_in_%": {"He and Ge at 400 eV": 6.8, "He and Ge_d at 400 eV": -2.0, "He_GW and Ge_sv_GW at 900 eV": 1.8}}, {"distance_Å": 1.3, "all_electrons_eV": 3.605, "VASP_eV": {"He and Ge at 400 eV": 3.877, "He and Ge_d at 400 eV": 3.643, "He_GW and Ge_sv_GW at 900 eV": 3.668}, "error_in_%": {"He and Ge at 400 eV": 7.5, "He and Ge_d at 400 eV": 1.1, "He_GW and Ge_sv_GW at 900 eV": 1.8}}, {"distance_Å": 1.4, "all_electrons_eV": 2.484, "VASP_eV": {"He and Ge at 400 eV": 2.629, "He and Ge_d at 400 eV": 2.523, "He_GW and Ge_sv_GW at 900 eV": 2.531}}, {"distance_Å": 1.5, "all_electrons_eV": 1.76, "VASP_eV": {"He and Ge at 400 eV": 1.822, "He and Ge_d at 400 eV": 1.773, "He_GW and Ge_sv_GW at 900 eV": 1.789}}, {"distance_Å": 1.6, "all_electrons_eV": 1.282, "VASP_eV": {"He and Ge at 400 eV": 1.305, "He and Ge_d at 400 eV": 1.283, "He_GW and Ge_sv_GW at 900 eV": 1.295}}]}, "run_times": ["a free atom's levels in PySCF, in r²SCAN and then Hartree–Fock, to choose its frozen core, 2 runs (1 atoms): 2 to 3 s each on 16 vCPUs (AMD EPYC).", "all-electron runs of a free atom in PySCF: a search of its configurations in r²SCAN, and then LDA, PBE0, ωB97M-V, Hartree–Fock, MP2 and CCSD(T), 2 runs (1 atoms): 6 to 219 s each on 16 vCPUs (AMD EPYC).", "all-electron runs of the pair at each distance in PySCF: a search of its configurations in r²SCAN, and then LDA, PBE0, ωB97M-V, Hartree–Fock, MP2 and CCSD(T) (2 atoms): 1,910 s on 16 vCPUs (Intel Xeon).", "a search of the pair's configurations, in all-electron Hartree–Fock in PySCF (2 atoms): 107 s on 16 vCPUs (AMD EPYC).", "a wider search of the pair's configurations, in all-electron r²SCAN in PySCF (2 atoms): 52 s on 16 vCPUs (AMD EPYC).", "all-electron r²SCAN single points without spin in PySCF, of the pair and its atoms (2 atoms): 30 s on 16 vCPUs (Intel Xeon)."]}